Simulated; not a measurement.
{"formula": "Sr7H12Br2", "space_group": "P-6", "property": "phonon spectrum", "method": {"name": "harmonic phonons by finite displacements in r²SCAN", "program": "The DFT code for the forces and phonopy 4.13 for the interpolation, with our own scripts for the force constants and sums", "known_error": "In our tests of r²SCAN on insulators without moments, the highest optical frequency at Γ, without any longitudinal shift, was typically 1.3% from the measured one (91 crystals) and the entropy at 298 K 1.2% (62), with nine in ten within about 6 and 4%, but one soft polar mode was 30% too low."}, "notes": ["The force constants are from frozen waves at 6 distinct wavevectors, on a superlattice that is at least 16 Å across.", "The LO–TO splitting is from Born charges and ε∞ found by perturbation theory with r²SCAN.", "The sums over the modes are given whether or not the crystal survives to each temperature, and leave out anharmonicity and thermal expansion.", "An instability between the calculated wavevectors could be missed, as could a weak one to a uniform strain.", "The Debye temperature is that of a Debye spectrum with the same mean frequency, and can lie far from the usual one, which rests on the sound waves.", "The dispersion's lines are in the reciprocal axes of the conventional cell, and run from Γ up to the wave that doubles the primitive cell. A point with * is interpolated, which is least sure for the lowest branches, and can make a real mode imaginary. At ζ = 0 the longitudinal modes have their shift for that direction.", "The remaining notes are on the crystal's structure and ground state.", "The gap in r²SCAN is typically 20 to 30% too narrow, by our tests."], "values": {"has_imaginary_modes": false, "highest_frequency_cm-1": 1071, "optical_frequencies_at_gamma_cm-1": [68, 83, 83, 83, 88, 88, 92, 92, 92, 99, 102, 102, 110, 110, 117, 123, 123, 127, 144, 147, 147, 155, 157, 157, 535, 535, 552, 577, 577, 660, 673, 696, 696, 742, 755, 755, 762, 768, 768, 790, 815, 815, 839, 839, 846, 847, 848, 848, 900, 904, 909, 909, 914, 914, 949, 949, 1008, 1024, 1024, 1068], "frequencies_at_zone_boundary_cm-1": {"M": [47, 50, 51, 52, 69, 72, 75, 78, 81, 84, 91, 97, 100, 105, 108, 110, 118, 119, 125, 126, 128, 137, 139, 148, 150, 161, 169, 537, 550, 576, 577, 579, 668, 672, 702, 729, 750, 755, 757, 760, 764, 787, 803, 812, 836, 836, 842, 847, 854, 869, 870, 890, 900, 908, 910, 915, 933, 968, 981, 999, 1041, 1052, 1071], "L": [83, 87, 88, 90, 92, 95, 96, 99, 103, 106, 108, 108, 108, 109, 114, 121, 125, 128, 132, 132, 142, 145, 155, 157, 159, 163, 171, 536, 543, 587, 596, 623, 625, 671, 673, 681, 704, 716, 720, 740, 758, 770, 785, 798, 807, 809, 819, 833, 848, 859, 875, 887, 894, 941, 955, 959, 971, 972, 985, 986, 1001, 1008, 1022], "A": [87, 87, 90, 90, 94, 96, 96, 96, 102, 106, 106, 111, 113, 113, 114, 114, 120, 125, 125, 136, 141, 152, 152, 156, 163, 165, 165, 545, 545, 585, 585, 610, 631, 672, 672, 686, 707, 707, 723, 757, 757, 768, 786, 800, 800, 815, 815, 836, 854, 854, 883, 898, 898, 932, 941, 959, 959, 981, 981, 995, 1008, 1008, 1012]}, "dispersion_cm-1": {"(ζ, 0, 0)": {"ζ = 0": [0, 0, 0, 68, 83, 83, 83, 88, 88, 92, 92, 95, 99, 103, 103, 110, 116, 117, 123, 123, 127, 144, 147, 147, 155, 157, 157, 535, 552, 577, 577, 581, 660, 673, 696, 742, 743, 755, 755, 762, 768, 790, 808, 815, 839, 839, 845, 846, 847, 848, 870, 900, 904, 909, 909, 914, 936, 949, 988, 1008, 1024, 1064, 1068], "ζ = 1/4*": [25, 27, 41, 66, 69, 76, 78, 85, 86, 88, 96, 97, 104, 106, 107, 110, 113, 118, 123, 125, 126, 138, 144, 148, 152, 159, 165, 536, 551, 577, 578, 579, 663, 674, 699, 735, 747, 755, 756, 761, 766, 788, 806, 814, 837, 838, 841, 847, 850, 860, 871, 896, 900, 908, 909, 916, 935, 957, 986, 1002, 1032, 1059, 1070], "ζ = 1/2": [47, 50, 51, 52, 69, 72, 75, 78, 81, 84, 91, 97, 100, 105, 108, 110, 118, 119, 125, 126, 128, 137, 139, 148, 150, 161, 169, 537, 550, 576, 577, 579, 668, 672, 702, 729, 750, 755, 757, 760, 764, 787, 803, 812, 836, 836, 842, 847, 854, 869, 870, 890, 900, 908, 910, 915, 933, 968, 981, 999, 1041, 1052, 1071]}, "(ζ, ζ, 0)": {"ζ = 0": [0, 0, 0, 68, 83, 83, 83, 88, 88, 92, 92, 95, 99, 103, 103, 110, 116, 117, 123, 123, 127, 144, 147, 147, 155, 157, 157, 535, 552, 577, 577, 581, 660, 673, 696, 742, 743, 755, 755, 762, 768, 790, 808, 815, 839, 839, 845, 846, 847, 848, 870, 900, 904, 909, 909, 914, 936, 949, 988, 1008, 1024, 1064, 1068], "ζ = 1/3*": [52, 55, 55, 57, 58, 59, 82, 85, 85, 87, 88, 98, 99, 100, 103, 109, 119, 122, 124, 125, 126, 137, 142, 143, 152, 165, 166, 541, 550, 572, 577, 579, 670, 671, 708, 720, 751, 755, 758, 759, 765, 786, 806, 809, 834, 835, 845, 845, 858, 868, 871, 891, 900, 907, 910, 921, 922, 979, 979, 995, 1045, 1048, 1071], "ζ = 1/2": [47, 50, 51, 52, 69, 72, 75, 78, 81, 84, 91, 97, 100, 105, 108, 110, 118, 119, 125, 126, 128, 137, 139, 148, 150, 161, 169, 537, 550, 576, 577, 579, 668, 672, 702, 729, 750, 755, 757, 760, 764, 787, 803, 812, 836, 836, 842, 847, 854, 869, 870, 890, 900, 908, 910, 915, 933, 968, 981, 999, 1041, 1052, 1071]}, "(0, 0, ζ)": {"ζ = 0": [0, 0, 0, 69, 83, 83, 83, 88, 88, 92, 92, 93, 99, 103, 103, 110, 110, 120, 123, 123, 132, 144, 147, 147, 155, 157, 157, 535, 535, 577, 577, 660, 663, 673, 696, 696, 742, 755, 755, 768, 768, 790, 802, 815, 815, 839, 839, 846, 848, 848, 888, 904, 909, 909, 914, 914, 949, 949, 997, 1008, 1024, 1024, 1068], "ζ = 1/4": [57, 57, 78, 85, 85, 88, 88, 90, 99, 100, 103, 103, 103, 111, 111, 122, 122, 132, 132, 133, 136, 141, 141, 146, 153, 154, 154, 539, 539, 577, 577, 627, 662, 688, 688, 696, 706, 718, 718, 782, 783, 783, 790, 794, 794, 823, 823, 843, 843, 855, 879, 906, 906, 909, 947, 947, 970, 970, 975, 1004, 1013, 1013, 1033], "ζ = 1/2": [87, 87, 90, 90, 94, 96, 96, 96, 102, 106, 106, 111, 113, 113, 114, 114, 120, 125, 125, 136, 141, 152, 152, 156, 163, 165, 165, 545, 545, 585, 585, 610, 631, 672, 672, 686, 707, 707, 723, 757, 757, 768, 786, 800, 800, 815, 815, 836, 854, 854, 883, 898, 898, 932, 941, 959, 959, 981, 981, 995, 1008, 1008, 1012]}}, "density_of_states": {"bin_width_cm-1": 100, "percent_of_modes": [16, 27, 0, 0, 0, 7, 7, 12, 14, 12, 5]}, "mean_frequency_cm-1": 510, "mean_frequency_by_element_cm-1": {"Sr": 118, "H": 806, "Br": 103}, "debye_temperature_of_the_mean_frequency_K": 978, "widest_gap_cm-1": 364, "branch_groups": [{"branches": 27, "range_cm-1": [0, 171], "kinetic_energy_percent": {"Sr": 77, "Br": 22}}, {"branches": 36, "range_cm-1": [535, 1071], "kinetic_energy_percent": {"H": 100}}], "zero_point_energy_meV_per_atom": 94.9, "vibrational_free_energy_meV_per_atom": {"50 K": 95, "100 K": 92, "200 K": 81, "298 K": 63, "600 K": -19, "1000 K": -179}, "vibrational_entropy_J_per_K_mol_atoms": {"50 K": 2.4, "100 K": 7.2, "200 K": 14.2, "298 K": 19.6, "600 K": 32.4, "1000 K": 43.8}, "isochoric_heat_capacity_J_per_K_mol_atoms": {"50 K": 5.0, "100 K": 8.7, "200 K": 11.8, "298 K": 15.2, "600 K": 21.1, "1000 K": 23.4}, "isochoric_specific_heat_at_298_K_J_per_g_K": 0.406, "mean_on_site_force_constant_N_per_m": {"Sr": 91, "H": 40, "Br": 56}, "rms_displacement_along_one_axis_at_298_K_Å": {"Sr": 0.096, "H": 0.164, "Br": 0.107}, "rms_displacement_along_one_axis_at_0_K_Å": {"Sr": 0.043, "H": 0.148, "Br": 0.047}, "rms_displacement_by_axis_at_298_K_Å": {"Sr": {"c": 0.094, "perpendicular to c": 0.098}, "H": {"c": 0.165, "perpendicular to c": 0.164}, "Br": {"c": 0.099, "perpendicular to c": 0.11}}}, "structure": {"cell": {"a": 10.047, "c": 4.003}, "sites": [["Sr", "1a", 0, 0, 0], ["Sr", "3j", 0.4079, 0.1001, 0], ["Sr", "3k", 0.1098, 0.7169, 0.5], ["H", "3j", 0.121, 0.2746, 0], ["H", "3j", 0.4236, 0.3622, 0], ["H", "3k", 0.0501, 0.4396, 0.5], ["H", "3k", 0.2135, 0.1088, 0.5], ["Br", "1c", "1/3", "2/3", 0], ["Br", "1f", "2/3", "1/3", 0.5]], "relaxed_in": "r²SCAN", "starting_structure": "a calculated one from the Materials Project"}, "ground_state": {"method": "r²SCAN", "program": "dft", "energy_above_hull_meV_per_atom": 0, "magnetic_order": "none"}, "notes_on_the_results": {"notes": ["The optical frequencies at Γ are without the shift of the longitudinal modes, which takes none above the highest.", "The zone's boundary is listed only where a wave doubles the cell. The softest mode there has 81% of its kinetic energy on Sr and 18% on Br, and moves the atoms mostly perpendicular to c. Sr moves furthest."]}, "run_times": {"this_property": ["r²SCAN single point (21 atoms, 96 k-points): 44 s on 4 vCPUs (Intel Xeon).", "r²SCAN single point, 158 runs: from 6 s (21 atoms, 96 k-points) to 1.9 min (84 atoms, 24 k-points) on 16 vCPUs, summing to 92 min.", "r²SCAN DFPT permittivity and Born charges with their ground state (21 atoms, 54 k-points, further k-points of its own for the field's response): 18 s on 16 vCPUs (AMD EPYC).", "phonopy, phonon spectrum and thermal properties from given force constants (21 atoms): 5 s on 4 vCPUs (AMD EPYC).", "phonopy, phonon density of states from given force constants (21 atoms): 3 s on 4 vCPUs (AMD EPYC).", "phonopy, phonon dispersion from given force constants (21 atoms): 1 s on 4 vCPUs (AMD EPYC).", "Together these used 25 vCPU-hours."]}}